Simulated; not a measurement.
{"formula": "Hf2MnPd", "space_group": "Fm-3m", "property": "relaxed structure and formation energy", "method": {"name": "r²SCAN", "program": "dft", "known_error": "On alloys and other crystals with few anions or none in our tests, it missed measured formation enthalpies by 0.05 eV per atom and volumes by 1.5% on average. Its competing phases and elements may have used any of our builds. Put on one zero, their energies agreed within 0.13 meV per atom in nine of ten, but about one magnetic run in fifty ended in another state."}, "notes": ["A learned potential took the relaxation's first steps, and DFT finished it. No distortion of lower symmetry was looked for, except any that an order of spins or orbitals brings, so the crystal may be unstable against one.", "The values with spin–orbit coupling rest on a further run, with no atom moved. All the others leave it out.", "The hull is built from a list of measured and predicted phases of these elements, in the same method. Most of those were relaxed by a learned potential and then loosely by DFT, which in a few left the potential's cell as it was.", "In our tests the cohesive energies of 22 transition metals missed by 0.4 eV per atom on average, and a compound carries its elements' errors in proportion.", "The states at the Fermi level are averaged over about 0.1 eV.", "The formation energy is relative to hcp Hf, antiferromagnetic δ-Mn (lower in r²SCAN than its usual form) and fcc Pd (ferromagnetic in r²SCAN, unlike the real metal; the moments lower that metal by about 10 meV per Pd atom)."], "caution": "Some of these results are doubtful; see the notes after them.", "values": {"formation_energy_eV_per_atom": -0.261, "energy_above_hull_meV_per_atom": 174, "cohesive_energy_eV_per_atom": 5.27, "band_gap_eV": 0.0, "states_at_fermi_level_per_eV_per_atom": 0.93, "unenhanced_sommerfeld_coefficient_mJ_per_K2_per_mol_of_atoms": 2.19, "density_g_per_cm3": 12.82, "volume_Å3_per_atom": 16.79, "magnetic_order": "none", "formation_energy_with_spin_orbit_eV_per_atom": -0.27, "band_gap_with_spin_orbit_eV": 0.0, "states_at_fermi_level_with_spin_orbit_per_eV_per_atom": 0.96, "dimensions_of_bonding": 3, "is_polar": false, "nearest_neighbours_Å": {"Hf–Mn": 2.79, "Hf–Pd": 2.79}, "neighbours": {"Hf": "4 Mn at 2.79 Å, 4 Pd at 2.79 Å and 6 Hf at 3.23 Å", "Mn": "8 Hf at 2.79 Å and 6 Pd at 3.23 Å", "Pd": "8 Hf at 2.79 Å and 6 Mn at 3.23 Å"}, "lowest_mixture_of_other_formulas": [{"formula": "HfMn2", "space_group": "P6_3/mmc", "share_of_atoms": 0.375, "formation_energy_eV_per_atom": -0.192, "structure_is_from": "the Materials Project"}, {"formula": "Hf2Pd", "space_group": "I4/mmm", "share_of_atoms": 0.375, "formation_energy_eV_per_atom": -0.514, "structure_is_from": "the Materials Project"}, {"formula": "HfPd", "space_group": "Cmcm", "share_of_atoms": 0.25, "formation_energy_eV_per_atom": -0.684, "structure_is_from": "the Materials Project"}], "energy_above_that_mixture_meV_per_atom": 174}, "structure": {"cell": {"a": 6.452}, "sites": [["Hf", "8c", 0.25, 0.25, 0.25], ["Mn", "4a", 0, 0, 0], ["Pd", "4b", 0.5, 0.5, 0.5]], "relaxed_in": "r²SCAN", "before_relaxation": {"source": "a calculated one from the Alexandria database", "space_group": "Fm-3m", "cell": {"a": 6.483}, "sites": [["Hf", "8c", 0.25, 0.25, 0.25], ["Mn", "4a", 0, 0, 0], ["Pd", "4b", 0.5, 0.5, 0.5]]}}, "notes_on_the_results": {"notes": ["Another structure of this formula, one from OQMD in space group P4/mmm, lies 125 meV per atom below the crystal. That structure has a formation energy of −0.386 eV per atom and 16.8 Å³ per atom, and is listed with 4 atoms in its primitive cell. On its own mesh of k-points, that structure's gap is zero in r²SCAN.", "The relaxed crystal is itself among the listed phases, one built by analogy with a form of Hf₂TcPd.", "This is the lowest state found from 14 collinear starts. With the two compared states relaxed and with the full k-points, this state lies 37 meV per Mn below parallel spins."]}, "run_times": {"relaxation_and_ground_state": ["The learned potential PET-OMat, first guess at the structure, which DFT may not use (4 atoms): 8 s on 4 vCPUs (Intel Xeon).", "r²SCAN single point, 21 runs: from 4 s (4 atoms, 8×8×8 k-mesh, light settings) to 74 s (16 atoms, 128 k-points, spin-polarised, light settings) on 4 vCPUs (Intel Xeon), summing to 6.5 min.", "r²SCAN relaxation, 3 runs (4 atoms): from 14 s (8×8×8 k-mesh, 5 steps) to 32 s (15×15×15 k-mesh, 4 steps) on 4 vCPUs (Intel Xeon), summing to 65 s.", "r²SCAN relaxation (4 atoms, 14×14×14 k-mesh, spin-polarised, 5 steps): 26 s on 16 vCPUs (Intel Xeon).", "r²SCAN single point, 2 runs (4 atoms, spin-polarised, light settings): 14 s (432 k-points) and 18 s (8×8×8 k-mesh) on 4 vCPUs (Intel Xeon).", "r²SCAN single point with band energies (4 atoms, 9×9×9 k-mesh, bands at 132 k-points): 12 s on 4 vCPUs (Intel Xeon).", "r²SCAN single point with density of states (4 atoms, 13×13×13 k-mesh): 13 s on 4 vCPUs (Intel Xeon).", "r²SCAN+SOC single point with density of states (4 atoms, 13×13×13 k-mesh): 14 s on 16 vCPUs (Intel Xeon).", "Together these used 45 vCPU-minutes."]}}